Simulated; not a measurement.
{"material": "MoTe₂ on MoSSe", "family": "stacked monolayers of transition-metal dichalcogenides", "design": {"first": "MoSSe", "second": "MoTe2"}, "what": "The band offsets of one monolayer on another. The barrier for an electron is the second sheet's conduction edge less the first's, and for a hole the first's valence edge less the second's. Where a sheet's two faces are of different elements, the one named last faces the other sheet. A polar sheet's free structure may be given either way up. No sheet's stability was tested. Structures are Cartesian, in Å.", "method": "Each free sheet is relaxed in r²SCAN+rVV10 within its structure type, after a rough relaxation in PBEsol. Its band edges against the vacuum are HSE06's, with r²SCAN's shift by spin–orbit coupling. A slightly strained common cell, relaxed in r²SCAN+rVV10, adds the dipole that joining makes. It stands for a twisted or incommensurate stack, on which the spacing and binding depend. The sheets' mixing of states and screening of each other are left out, as are excitons, and an alloy is one ordered cell. All is in VASP, without spin polarisation.", "check_against_measurements": {"summary": "Five measured barriers for electrons, all between dichalcogenides of Mo, W or Pt, were missed by 0.07 eV on average, and the difference between two that share a sheet by 0.13 eV, against 0.29 for predicting no change. Three are differences of excitons' energies that neglect their binding, so are probably too small (Baranowski 2017, Catanzaro 2023, Zhao 2024), one is converted from a valence offset (Li 2021, with Goryca 2019's gaps), and the only one from tunnelling spectra was missed by 0.26 eV (Zhang 2025). No polar sheet, no sheet of Zr, Hf or Pd, and no gap or binding energy was checked.", "properties": {"barrier for electrons": {"bar": "missed, with only five measured junctions and four independent changes, where it asks for six of each (their error in a change was 0.13 eV, against 0.29 for predicting none)", "least_change_taken_as_resolved": "0.3 eV"}}, "failed": {"barrier for holes": "an error in a change of 1.12 eV, against a bar of 0.35 and 1.07 for predicting no change, mostly through three doubtful measurements among nine"}}, "caution": "Some of these results are doubtful; see the notes after them.", "first": {"name": "MoSSe", "formula": "MoSeS", "structure_type": "trigonal prisms, like MoS₂", "edges_against_the_facing_vacuum_eV": {"r2SCAN": {"valence": -5.475, "conduction": -3.816}, "HSE06": {"valence": -5.696, "conduction": -3.662}, "HSE06_with_spin_orbit_shift": {"valence": -5.606, "conduction": -3.668}}, "edges_in_this_cell's_zone": ["K", "K"], "gap_eV": 1.938, "least_direct_gap_eV": 1.938, "vacuum_rise_from_far_to_facing_side_eV": -0.748, "before_relaxing": {"symbols": ["S", "Mo", "Se"], "cell": [[3.1571, 0.0, 0.0], [-1.57855, 2.734129, 0.0], [0.0, 0.0, 17.374148]], "positions": [[-0.0, 1.822753, 7.0], [0.0, 0.0, 8.576602], [-0.0, 1.822753, 10.374148]]}, "relaxed": {"symbols": ["S", "Mo", "Se"], "cell": [[3.239897, 0.0, 0.0], [-1.619949, 2.805833, 0.0], [0.0, 0.0, 17.215508]], "positions": [[-0.0, 1.870555, 7.0], [-0.0, 0.0, 8.522285], [-0.0, 1.870555, 10.215508]]}}, "second": {"name": "MoTe2", "formula": "MoTe2", "structure_type": "trigonal prisms, like MoS₂", "edges_against_the_facing_vacuum_eV": {"r2SCAN": {"valence": -5.036, "conduction": -3.867}, "HSE06": {"valence": -5.216, "conduction": -3.713}, "HSE06_with_spin_orbit_shift": {"valence": -5.084, "conduction": -3.716}}, "edges_in_this_cell's_zone": ["K", "K"], "gap_eV": 1.367, "least_direct_gap_eV": 1.367, "vacuum_rise_from_far_to_facing_side_eV": 0.0, "before_relaxing": {"symbols": ["Te", "Mo", "Te"], "cell": [[3.5894, 0.0, 0.0], [-1.7947, 3.108512, 0.0], [0.0, 0.0, 17.58497]], "positions": [[0.0, 2.072341, 7.0], [0.0, 0.0, 8.792485], [0.0, 2.072341, 10.58497]]}, "relaxed": {"symbols": ["Te", "Mo", "Te"], "cell": [[3.542262, 0.0, 0.0], [-1.771131, 3.067689, 0.0], [0.0, 0.0, 17.591053]], "positions": [[-0.0, 2.045126, 7.0], [-0.0, 0.0, 8.795526], [-0.0, 2.045126, 10.591053]]}}, "alignment": "type I, with both carriers lowest in MoTe₂", "barriers_from_first_into_second_eV": {"electron": -0.065, "hole": -0.506}, "stack": {"principal_strains": [[-0.0177, -0.0177], [0.0187, 0.0187]], "spacing_A": 3.743, "rigid_binding_meV_per_A2": 17.32, "rise_of_second_sheet_by_the_dipole_eV": -0.016, "before_relaxing": {"symbols": ["S", "Mo", "Se", "S", "Mo", "Se", "S", "Mo", "Se", "S", "Mo", "Se", "S", "Mo", "Se", "S", "Mo", "Se", "S", "Mo", "Se", "S", "Mo", "Se", "S", "Mo", "Se", "Te", "Mo", "Te", "Te", "Mo", "Te", "Te", "Mo", "Te", "Te", "Mo", "Te", "Te", "Mo", "Te", "Te", "Mo", "Te", "Te", "Mo", "Te"], "cell": [[9.547401, 0.0, 0.0], [-4.773701, 8.268292, 0.0], [0.0, 0.0, 24.235561]], "positions": [[0.0, 1.837398, 7.0], [0.0, 0.0, 8.522285], [0.0, 1.837398, 10.215508], [-1.591234, 4.593495, 7.0], [-1.591234, 2.756097, 8.522285], [-1.591234, 4.593495, 10.215508], [-3.182467, 7.349592, 7.0], [-3.182468, 5.512194, 8.522285], [-3.182467, 7.349592, 10.215508], [3.182467, 1.837398, 7.0], [3.182467, 0.0, 8.522285], [3.182467, 1.837398, 10.215508], [1.591233, 4.593495, 7.0], [1.591233, 2.756097, 8.522285], [1.591233, 4.593495, 10.215508], [-0.0, 7.349592, 7.0], [-0.0, 5.512194, 8.522285], [-0.0, 7.349592, 10.215508], [6.364934, 1.837398, 7.0], [6.364934, 0.0, 8.522285], [6.364934, 1.837398, 10.215508], [4.773701, 4.593495, 7.0], [4.7737, 2.756097, 8.522285], [4.773701, 4.593495, 10.215508], [3.182467, 7.349592, 7.0], [3.182467, 5.512194, 8.522285], [3.182467, 7.349592, 10.215508], [4.401743, 0.957456, 17.235561], [6.447615, 1.351185, 15.440035], [4.401743, 0.957456, 13.644508], [3.719786, 4.50101, 17.235561], [5.765657, 4.894738, 15.440035], [3.719786, 4.50101, 13.644508], [0.991957, 2.138641, 17.235561], [3.037829, 2.532369, 15.440035], [0.991957, 2.138641, 13.644508], [3.037828, 8.044564, 17.235561], [0.31, 0.17, 15.440035], [3.037828, 8.044564, 13.644508], [0.31, 5.682194, 17.235561], [2.355871, 6.075923, 15.440035], [0.31, 5.682194, 13.644508], [7.129572, 3.319825, 17.235561], [-0.371958, 3.713554, 15.440035], [7.129572, 3.319825, 13.644508], [-3.099787, 6.863379, 17.235561], [-1.053915, 7.257107, 15.440035], [-3.099787, 6.863379, 13.644508]]}, "relaxed": {"symbols": ["S", "Mo", "Se", "S", "Mo", "Se", "S", "Mo", "Se", "S", "Mo", "Se", "S", "Mo", "Se", "S", "Mo", "Se", "S", "Mo", "Se", "S", "Mo", "Se", "S", "Mo", "Se", "Te", "Mo", "Te", "Te", "Mo", "Te", "Te", "Mo", "Te", "Te", "Mo", "Te", "Te", "Mo", "Te", "Te", "Mo", "Te", "Te", "Mo", "Te"], "cell": [[9.547401, 0.0, 0.0], [-4.773701, 8.268292, 0.0], [0.0, 0.0, 24.54915]], "positions": [[-0.000729, 1.837154, 7.001027], [-0.001201, 0.00015, 8.53905], [-0.004768, 1.836307, 10.256258], [-1.589739, 4.594114, 7.001295], [7.954639, 2.756542, 8.542876], [-1.589182, 4.59636, 10.260916], [-3.182789, 7.35056, 7.0], [6.366452, 5.512897, 8.540408], [-3.18315, 7.353444, 10.249799], [3.18396, 1.838876, 7.00115], [3.183063, 0.0018, 8.54163], [3.179017, 1.838975, 10.261394], [1.590122, 4.593658, 7.00144], [1.590136, 2.756068, 8.542773], [1.591569, 4.592333, 10.261945], [8.7e-05, 7.348567, 7.001428], [0.000801, 5.512486, 8.544103], [-0.000259, 7.349361, 10.261453], [6.363072, 1.838039, 7.001354], [6.364539, -0.000679, 8.542528], [6.365608, 1.834888, 10.262368], [4.774422, 4.591183, 7.000167], [4.774041, 2.755745, 8.544541], [4.778705, 4.595267, 10.25722], [3.182602, 7.349311, 7.000395], [3.183425, 5.509849, 8.540965], [3.183427, 7.344425, 10.252273], [4.401702, 0.957416, 17.54915], [6.446896, 1.352248, 15.776516], [4.403528, 0.957165, 13.998352], [3.719543, 4.501085, 17.549057], [5.764939, 4.893022, 15.775398], [3.716118, 4.500616, 14.000869], [0.991948, 2.138795, 17.548987], [3.038595, 2.532026, 15.775756], [0.997051, 2.140397, 14.000839], [3.037987, 8.044419, 17.548977], [0.310501, 0.170786, 15.775027], [3.035993, 8.049751, 14.004233], [0.309966, 5.682168, 17.548507], [2.354635, 6.076143, 15.774454], [0.308613, 5.682054, 13.997197], [7.129801, 3.320008, 17.54905], [-0.371851, 3.713797, 15.773835], [7.129049, 3.318063, 13.998589], [-3.09985, 6.863187, 17.548937], [-1.052743, 7.256894, 15.775049], [-3.098891, 6.859078, 14.005923]]}}, "notes_on_the_results": {"warnings": ["One barrier is too near zero for this method to settle the type of alignment."]}, "run_times": ["r²SCAN+rVV10 relaxation of a free sheet in VASP, on 10×10 k-points (3 atoms): 259 s on 16 vCPUs (AMD EPYC).", "r²SCAN and HSE06 bands of a free sheet in VASP, on 18×18 k-points, 2 runs (3 atoms): 262 to 279 s each on 16 vCPUs (Intel Xeon).", "r²SCAN bands of a free sheet with spin–orbit coupling in VASP, on 36×36 k-points, 2 runs (3 atoms): 435 to 440 s each on 16 vCPUs (Intel Xeon).", "r²SCAN+rVV10 relaxation of a free sheet in VASP, on 9×9 k-points (3 atoms): 271 s on 16 vCPUs (Intel Xeon).", "r²SCAN+rVV10 search for the stack's spacing in VASP, on 3×3 k-points (48 atoms): 3,498 s on 16 vCPUs (AMD EPYC).", "r²SCAN+rVV10 relaxation of the stack in VASP, on 3×3 k-points (48 atoms): 2,085 s on 16 vCPUs (AMD EPYC).", "r²SCAN+rVV10 energy and dipole of the stack in VASP, on 3×3 k-points (48 atoms): 1,248 s on 16 vCPUs (AMD EPYC).", "r²SCAN+rVV10 energy and dipole of the stack's lower sheet in VASP, on 3×3 k-points (27 atoms): 603 s on 16 vCPUs (AMD EPYC).", "r²SCAN+rVV10 energy and dipole of the stack's upper sheet in VASP, on 3×3 k-points (21 atoms): 582 s on 16 vCPUs (AMD EPYC)."]}